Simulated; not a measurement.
{"formula": "Pr4Si3S12", "space_group": "R3c", "property": "refractive index and optical absorption", "method": {"name": "r²SCAN by independent particles, moved to HSE06's gap, without excitons, local fields, phonons or spin–orbit coupling", "program": "our DFT code"}, "notes": ["The 4f electrons of Pr are held in the core, so every transition from or to them is missing, and the real crystal can absorb light below these onsets.", "The onsets share the error of HSE06's gap. In our tests on six semiconductors with 4f electrons in the core, HSE06's gap was narrower than the measured one, mostly an edge of absorption, by 0.35 eV on average and by up to 0.6.", "The remaining notes are on the crystal's structure and ground state.", "A real form can lie above another if it is made at high pressure or temperature. DFT can also misrank two forms, as r²SCAN puts rutile above anatase, and hcp Co above bcc.", "Pr is calculated as trivalent, with its 4f electrons held in the core, so their moment and levels are left out. Its PAW file is pslibrary's, regenerated with an added f projector that was set by agreement with VASP.", "The gap in r²SCAN is usually too narrow, but the 4f levels that are left out, above all Pr's and Tb's, can really lie inside a wide gap, and make the real one narrower still."], "structure": {"cell": {"a": 19.301, "c": 8.021}, "sites": [["Pr", "6a", 0, 0, 0], ["Pr", "18b", 0.0034, 0.232, 0.2079], ["Si", "18b", 0.1476, 0.4673, 0.3237], ["S", "18b", 0.0002, 0.2674, 0.8486], ["S", "18b", 0.0832, 0.2015, 0.5077], ["S", "18b", 0.1257, 0.0602, 0.7498], ["S", "18b", 0.1537, 0.3813, 0.1702]], "relaxed_in": "r²SCAN", "starting_structure": "a calculated one from the Materials Project"}, "values": {"refractive_index_at_long_wavelengths": 2.46, "electronic_permittivity": 6.06, "refractive_index_at_589_nm": 2.59, "refractive_index_at_589_nm_by_polarisation": {"across c": 2.59, "along c": 2.6}, "birefringence_at_long_wavelengths": 0.009, "birefringence_at_589_nm": 0.008, "abbe_number": 15, "onset_of_direct_absorption_at_1_per_μm_eV": 3.34, "onset_above_band_gap_eV": 0.35, "onset_of_direct_absorption_at_10_per_μm_eV": 3.92, "direct_absorption_at_589_nm_per_μm": 0, "efficiency_of_an_ideal_solar_cell_0.5_μm_thick_by_direct_absorption_percent": 2.1}, "ground_state": {"method": "r²SCAN", "program": "our DFT code", "energy_above_hull_meV_per_atom": 14, "magnetic_order_without_4f_moments": "none"}, "notes_on_the_results": {"notes": ["Every transition is moved up by 0.58 eV, which makes the least direct gap 2.99 eV, as in HSE06. That is also its band gap.", "The transition across r²SCAN's least direct gap, at Γ, is forbidden or nearly so: its Kane energy 2|p|²/m is under 0.01 eV. The first transition at that point whose mean Kane energy is 1 eV or more lies 1.45 eV higher.", "Direct absorption that is under 1 per μm, but can still matter in a thick piece, begins at the least direct gap of 2.99 eV.", "Some polarisation reaches 1 per μm at 3.21 eV, and at 3.43 eV all of them do, a spread of 0.22 eV. By axis, it is first reached at 3.21 eV across c and 3.43 eV along c. In between, the strongest absorption falls back to 1.0 per μm, at 3.28 eV.", "Up to 10 eV, the mean ε₂, smoothed, has a peak of 10 at 6.2 eV.", "Sunlight (AM1.5G) offers 1.9 mA/cm² above the band gap of 2.99 eV, of which a film 500 nm thick on a mirror, with no reflection at its front, absorbs 0.9. With only the radiative loss of a perfect absorber with that gap, a film's efficiency would be 2.1%.", "The remaining notes are on the crystal's structure and ground state.", "The crystal lies 14 meV per atom above another structure of this formula, one built by analogy with a form of Gd₄Si₃S₁₂, in space group P2_1/c."], "on_the_method": {"known_error": "We have no test with 4f electrons held in the core, and in our tests on 54 other crystals with direct gaps over 1.2 eV, it missed the refractive index measured below the gap by 3% on average."}}, "run_times": {"this_property": ["Our DFT code, HSE06 single point with band energies (38 atoms, 3×3×3 k-mesh, bands at 3 k-points): 10 min on 32 vCPUs (AMD EPYC).", "Our DFT code, r²SCAN single point with independent-particle optics, 2 runs (38 atoms, 28 k-points): 35 s (1 k-point for the optics, 103 empty bands) and 13 min (200 empty bands) on 16 vCPUs (AMD EPYC).", "Together these used 9.2 vCPU-hours."]}}